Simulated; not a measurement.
{"formula": "LaGaOS2", "space_group": "Pbcm", "property": "shifts of the vibrations at Γ with pressure", "method": {"name": "harmonic modes at Γ, from force constants by perturbation theory in r²SCAN, in cells with 2% less and more volume, with the shape and atoms relaxed", "program": "The DFT code, with our own scripts for the modes and their slopes", "known_error": "In our tests on 14 insulators without moments, half of 62 measured slopes, all under 10 cm⁻¹ per GPa, were met within 0.4, and nine in ten within 1.1."}, "notes": ["A Grüneisen parameter is −d ln ν/d ln V, and a slope is that times the frequency over the bulk modulus, both at zero pressure and 0 K.", "In our tests, two codes' Grüneisen parameters differed by up to 0.15 for lines above 170 cm⁻¹, and mostly by up to 0.4 for those from 90 to 150, and none under 90 was compared. For a line near 90 cm⁻¹ that pressure softens fast, they were −5.9 and −4.4.", "Polar modes are taken at their transverse frequencies.", "The remaining notes are on the crystal's structure and ground state.", "A real form can lie above another if it is made at high pressure or temperature. DFT can also misrank two forms, as r²SCAN puts rutile above anatase, and hcp Co above bcc.", "The gap in r²SCAN is typically 20 to 30% too narrow, by our tests."], "values": {"highest_mode_slope_cm-1_per_GPa": 7.5, "highest_mode_gruneisen_parameter": 0.9, "least_gruneisen_parameter_of_modes_from_50_cm-1": 0.37, "modes": [{"frequency_cm-1": 61, "symmetry": "B2g", "allowed_in": "Raman", "gruneisen_parameter": 0.9, "slope_cm-1_per_GPa": 0.7, "kinetic_energy_and_motion": "La 53%, Ga 34%"}, {"frequency_cm-1": 75, "symmetry": "Ag", "allowed_in": "Raman", "gruneisen_parameter": 3.5, "slope_cm-1_per_GPa": 3.0, "kinetic_energy_and_motion": "La 70%, Ga 18%"}, {"frequency_cm-1": 75, "symmetry": "B2u", "allowed_in": "infrared", "gruneisen_parameter": 1.6, "slope_cm-1_per_GPa": 1.4, "kinetic_energy_and_motion": "La 76%"}, {"frequency_cm-1": 78, "symmetry": "B1g", "allowed_in": "Raman", "gruneisen_parameter": 2.8, "slope_cm-1_per_GPa": 2.6, "kinetic_energy_and_motion": "La 77%, Ga 16%"}, {"frequency_cm-1": 82, "symmetry": "Au", "allowed_in": "neither Raman nor infrared", "gruneisen_parameter": 2.0, "slope_cm-1_per_GPa": 2.0, "kinetic_energy_and_motion": "La 93%"}, {"frequency_cm-1": 86, "symmetry": "B1u", "allowed_in": "infrared", "gruneisen_parameter": 3.8, "slope_cm-1_per_GPa": 3.8, "kinetic_energy_and_motion": "S 67%, La 32%"}, {"frequency_cm-1": 99, "symmetry": "B3g", "allowed_in": "Raman", "gruneisen_parameter": 1.7, "slope_cm-1_per_GPa": 2.0, "kinetic_energy_and_motion": "La 94%"}, {"frequency_cm-1": 103, "symmetry": "Au", "allowed_in": "neither Raman nor infrared", "gruneisen_parameter": 1.7, "slope_cm-1_per_GPa": 2.1, "kinetic_energy_and_motion": "S 99%"}, {"frequency_cm-1": 107, "symmetry": "Ag", "allowed_in": "Raman", "gruneisen_parameter": 1.4, "slope_cm-1_per_GPa": 1.7, "kinetic_energy_and_motion": "La 73%"}, {"frequency_cm-1": 109, "symmetry": "B1g", "allowed_in": "Raman", "gruneisen_parameter": 1.9, "slope_cm-1_per_GPa": 2.5, "kinetic_energy_and_motion": "La 40%, Ga 37%, S 17%"}, {"frequency_cm-1": 113, "symmetry": "B2g", "allowed_in": "Raman", "gruneisen_parameter": 1.0, "slope_cm-1_per_GPa": 1.4, "kinetic_energy_and_motion": "Ga 52%, La 42%"}, {"frequency_cm-1": 119, "symmetry": "B1u", "allowed_in": "infrared", "gruneisen_parameter": 0.6, "slope_cm-1_per_GPa": 0.9, "kinetic_energy_and_motion": "Ga 60%, La 18%"}, {"frequency_cm-1": 128, "symmetry": "B2u", "allowed_in": "infrared", "gruneisen_parameter": 1.8, "slope_cm-1_per_GPa": 2.8, "kinetic_energy_and_motion": "La 51%, Ga 35%"}, {"frequency_cm-1": 132, "symmetry": "B3u", "allowed_in": "infrared", "gruneisen_parameter": 2.4, "slope_cm-1_per_GPa": 3.7, "kinetic_energy_and_motion": "La 79%"}, {"frequency_cm-1": 136, "symmetry": "B1g", "allowed_in": "Raman", "gruneisen_parameter": 1.2, "slope_cm-1_per_GPa": 2.0, "kinetic_energy_and_motion": "La 71%, Ga 20%"}, {"frequency_cm-1": 146, "symmetry": "B2u", "allowed_in": "infrared", "gruneisen_parameter": 1.9, "slope_cm-1_per_GPa": 3.2, "kinetic_energy_and_motion": "S 48%, Ga 33%, La 15%"}, {"frequency_cm-1": 148, "symmetry": "B3u", "allowed_in": "infrared", "gruneisen_parameter": 1.7, "slope_cm-1_per_GPa": 2.9, "kinetic_energy_and_motion": "La 51%, Ga 32%, S 16%"}, {"frequency_cm-1": 149, "symmetry": "Ag", "allowed_in": "Raman", "gruneisen_parameter": 0.9, "slope_cm-1_per_GPa": 1.5, "kinetic_energy_and_motion": "Ga 51%, La 25%, S 23%"}, {"frequency_cm-1": 153, "symmetry": "B1g", "allowed_in": "Raman", "gruneisen_parameter": 0.9, "slope_cm-1_per_GPa": 1.7, "kinetic_energy_and_motion": "Ga 54%, S 36%"}, {"frequency_cm-1": 162, "symmetry": "B2g", "allowed_in": "Raman", "gruneisen_parameter": 1.7, "slope_cm-1_per_GPa": 3.2, "kinetic_energy_and_motion": "S 95%"}, {"frequency_cm-1": 180, "symmetry": "B1u", "allowed_in": "infrared", "gruneisen_parameter": 1.47, "slope_cm-1_per_GPa": 3.1, "kinetic_energy_and_motion": "S 96%"}, {"frequency_cm-1": 181, "symmetry": "B3u", "allowed_in": "infrared", "gruneisen_parameter": 1.14, "slope_cm-1_per_GPa": 2.5, "kinetic_energy_and_motion": "S 49%, Ga 39%"}, {"frequency_cm-1": 187, "symmetry": "B2u", "allowed_in": "infrared", "gruneisen_parameter": 2.49, "slope_cm-1_per_GPa": 5.5, "kinetic_energy_and_motion": "S 88%"}, {"frequency_cm-1": 190, "symmetry": "Ag", "allowed_in": "Raman", "gruneisen_parameter": 1.29, "slope_cm-1_per_GPa": 2.9, "kinetic_energy_and_motion": "S 58%, La 21%, Ga 19%"}, {"frequency_cm-1": 201, "symmetry": "B3g", "allowed_in": "Raman", "gruneisen_parameter": 1.68, "slope_cm-1_per_GPa": 4.0, "kinetic_energy_and_motion": "S 84%"}, {"frequency_cm-1": 205, "symmetry": "Au", "allowed_in": "neither Raman nor infrared", "gruneisen_parameter": 1.55, "slope_cm-1_per_GPa": 3.8, "kinetic_energy_and_motion": "S 63%, Ga 26%"}, {"frequency_cm-1": 206, "symmetry": "B1g", "allowed_in": "Raman", "gruneisen_parameter": 2.06, "slope_cm-1_per_GPa": 5.0, "kinetic_energy_and_motion": "S 90%"}, {"frequency_cm-1": 213, "symmetry": "B3u", "allowed_in": "infrared", "gruneisen_parameter": 1.35, "slope_cm-1_per_GPa": 3.4, "kinetic_energy_and_motion": "S 74%, Ga 19%"}, {"frequency_cm-1": 215, "symmetry": "B2u", "allowed_in": "infrared", "gruneisen_parameter": 0.97, "slope_cm-1_per_GPa": 2.5, "kinetic_energy_and_motion": "S 58%, Ga 39%"}, {"frequency_cm-1": 217, "symmetry": "B3g", "allowed_in": "Raman", "gruneisen_parameter": 0.85, "slope_cm-1_per_GPa": 2.2, "kinetic_energy_and_motion": "S 52%, Ga 40%"}, {"frequency_cm-1": 217, "symmetry": "B2g", "allowed_in": "Raman", "gruneisen_parameter": 1.35, "slope_cm-1_per_GPa": 3.5, "kinetic_energy_and_motion": "S 85%"}, {"frequency_cm-1": 222, "symmetry": "Ag", "allowed_in": "Raman", "gruneisen_parameter": 1.85, "slope_cm-1_per_GPa": 4.8, "kinetic_energy_and_motion": "S 95%"}, {"frequency_cm-1": 234, "symmetry": "B1g", "allowed_in": "Raman", "gruneisen_parameter": 1.16, "slope_cm-1_per_GPa": 3.2, "kinetic_energy_and_motion": "S 78%, Ga 20%"}, {"frequency_cm-1": 246, "symmetry": "Au", "allowed_in": "neither Raman nor infrared", "gruneisen_parameter": 0.37, "slope_cm-1_per_GPa": 1.1, "kinetic_energy_and_motion": "Ga 58%, S 35%"}, {"frequency_cm-1": 248, "symmetry": "B3g", "allowed_in": "Raman", "gruneisen_parameter": 0.59, "slope_cm-1_per_GPa": 1.7, "kinetic_energy_and_motion": "S 62%, Ga 34%"}, {"frequency_cm-1": 249, "symmetry": "Ag", "allowed_in": "Raman", "gruneisen_parameter": 1.13, "slope_cm-1_per_GPa": 3.3, "kinetic_energy_and_motion": "S 56%, Ga 28%"}, {"frequency_cm-1": 250, "symmetry": "B3u", "allowed_in": "infrared", "gruneisen_parameter": 1.2, "slope_cm-1_per_GPa": 3.6, "kinetic_energy_and_motion": "S 78%"}, {"frequency_cm-1": 277, "symmetry": "B1u", "allowed_in": "infrared", "gruneisen_parameter": 1.6, "slope_cm-1_per_GPa": 5.2, "kinetic_energy_and_motion": "O 94%"}, {"frequency_cm-1": 280, "symmetry": "B2g", "allowed_in": "Raman", "gruneisen_parameter": 1.53, "slope_cm-1_per_GPa": 5.1, "kinetic_energy_and_motion": "O 81%"}, {"frequency_cm-1": 333, "symmetry": "B2u", "allowed_in": "infrared", "gruneisen_parameter": 0.7, "slope_cm-1_per_GPa": 2.8, "kinetic_energy_and_motion": "S 47%, O 27%, Ga 26%"}, {"frequency_cm-1": 347, "symmetry": "B1g", "allowed_in": "Raman", "gruneisen_parameter": 0.73, "slope_cm-1_per_GPa": 3.0, "kinetic_energy_and_motion": "S 80%"}, {"frequency_cm-1": 353, "symmetry": "Ag", "allowed_in": "Raman", "gruneisen_parameter": 0.6, "slope_cm-1_per_GPa": 2.5, "kinetic_energy_and_motion": "S 76%, Ga 21%"}, {"frequency_cm-1": 384, "symmetry": "B3u", "allowed_in": "infrared", "gruneisen_parameter": 0.56, "slope_cm-1_per_GPa": 2.5, "kinetic_energy_and_motion": "S 73%, Ga 24%"}, {"frequency_cm-1": 386, "symmetry": "B2u", "allowed_in": "infrared", "gruneisen_parameter": 0.87, "slope_cm-1_per_GPa": 4.0, "kinetic_energy_and_motion": "S 77%"}, {"frequency_cm-1": 393, "symmetry": "Au", "allowed_in": "neither Raman nor infrared", "gruneisen_parameter": 0.97, "slope_cm-1_per_GPa": 4.5, "kinetic_energy_and_motion": "O 88%"}, {"frequency_cm-1": 393, "symmetry": "B3g", "allowed_in": "Raman", "gruneisen_parameter": 0.98, "slope_cm-1_per_GPa": 4.5, "kinetic_energy_and_motion": "O 88%"}, {"frequency_cm-1": 394, "symmetry": "B1g", "allowed_in": "Raman", "gruneisen_parameter": 0.89, "slope_cm-1_per_GPa": 4.1, "kinetic_energy_and_motion": "S 77%, Ga 22%"}, {"frequency_cm-1": 400, "symmetry": "B3u", "allowed_in": "infrared", "gruneisen_parameter": 0.87, "slope_cm-1_per_GPa": 4.1, "kinetic_energy_and_motion": "S 65%, Ga 33%"}, {"frequency_cm-1": 401, "symmetry": "Ag", "allowed_in": "Raman", "gruneisen_parameter": 0.85, "slope_cm-1_per_GPa": 4.0, "kinetic_energy_and_motion": "S 59%, Ga 36%"}, {"frequency_cm-1": 406, "symmetry": "B2u", "allowed_in": "infrared", "gruneisen_parameter": 0.94, "slope_cm-1_per_GPa": 4.5, "kinetic_energy_and_motion": "O 56%, S 35%"}, {"frequency_cm-1": 431, "symmetry": "Ag", "allowed_in": "Raman", "gruneisen_parameter": 0.87, "slope_cm-1_per_GPa": 4.4, "kinetic_energy_and_motion": "O 78%, S 15%"}, {"frequency_cm-1": 433, "symmetry": "B3u", "allowed_in": "infrared", "gruneisen_parameter": 0.84, "slope_cm-1_per_GPa": 4.3, "kinetic_energy_and_motion": "O 81%"}, {"frequency_cm-1": 434, "symmetry": "B1g", "allowed_in": "Raman", "gruneisen_parameter": 0.89, "slope_cm-1_per_GPa": 4.6, "kinetic_energy_and_motion": "O 85%"}, {"frequency_cm-1": 569, "symmetry": "B1u", "allowed_in": "infrared", "gruneisen_parameter": 1.04, "slope_cm-1_per_GPa": 7.0, "kinetic_energy_and_motion": "O 92%; stretches Ga–O"}, {"frequency_cm-1": 569, "symmetry": "B2g", "allowed_in": "Raman", "gruneisen_parameter": 1.04, "slope_cm-1_per_GPa": 7.0, "kinetic_energy_and_motion": "O 91%; stretches Ga–O"}, {"frequency_cm-1": 689, "symmetry": "B2u", "allowed_in": "infrared", "gruneisen_parameter": 0.93, "slope_cm-1_per_GPa": 7.6, "kinetic_energy_and_motion": "O 95%; stretches Ga–O"}, {"frequency_cm-1": 698, "symmetry": "B1g", "allowed_in": "Raman", "gruneisen_parameter": 0.9, "slope_cm-1_per_GPa": 7.5, "kinetic_energy_and_motion": "O 93%; stretches Ga–O"}], "bulk_modulus_GPa": 85, "percent_change_of_axes_for_1_percent_of_volume": {"a": 0.28, "b": 0.4, "c": 0.31}}, "structure": {"cell": {"a": 5.791, "b": 11.51, "c": 5.574}, "sites": [["La", "4d", 0.1501, 0.1075, 0.25], ["Ga", "4d", 0.4815, 0.8351, 0.25], ["O", "4c", 0.3758, 0.25, 0], ["S", "4d", 0.0999, 0.8452, 0.25], ["S", "4d", 0.3427, 0.5096, 0.25]], "relaxed_in": "r²SCAN", "starting_structure": "a calculated one from the Materials Project"}, "ground_state": {"method": "r²SCAN", "program": "dft", "energy_above_hull_meV_per_atom": 13, "magnetic_order": "none"}, "notes_on_the_results": {"notes": ["A separate calculation of its harmonic spectrum, by frozen waves, found no imaginary mode at its own wavevectors.", "The remaining notes are on the crystal's structure and ground state.", "The crystal lies 13 meV per atom above another structure of this formula, one built by analogy with a form of LaGaOSe₂, in space group Pca2_1."]}, "run_times": {"this_property": ["r²SCAN relaxation in a fixed cell, 6 runs (20 atoms, 100 k-points): from 14 s (3 steps) to 25 s (5 steps) on 16 vCPUs (AMD EPYC), summing to 2.1 min.", "r²SCAN DFPT Γ-point phonons with their ground state, 3 runs (20 atoms, 48 k-points): 44 to 75 s each on 16 vCPUs (AMD EPYC), summing to 2.8 min.", "Together these used 78 vCPU-minutes."]}}